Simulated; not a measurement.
{"formula": "MgHfPt2Sb2", "space_group": "I-42d", "property": "dielectric response", "method": {"name": "r²SCAN perturbation theory, at 0 K", "program": "dft", "known_error": "In our tests against measurements, in r²SCAN, electronic permittivities were typically 5% off (81 crystals)."}, "notes": ["HSE06, or a U, can also open a gap in a crystal that is really a metal, and an insulator's response then doesn't apply to it.", "The remaining notes are on the crystal's structure and ground state.", "The ground state's two gaps alone don't show whether spin–orbit coupling has inverted the bands."], "caution": "The crystal's structure or ground state is in some doubt; see the notes after the results.", "values": {"static_permittivity": null, "electronic_permittivity": null, "ionic_permittivity": null, "refractive_index": null, "principal_refractive_indices": null, "birefringence": null, "reflectance_below_the_gap": null, "electronic_polarisability_Å3_per_formula_unit": null, "static_permittivity_tensor": null, "electronic_permittivity_tensor": null, "born_charges_e": null, "infrared_active_frequencies_cm-1": null, "permittivity_that_each_adds": null, "other_optical_frequencies_cm-1": null, "highest_polar_longitudinal_frequency_cm-1": null}, "structure": {"cell": {"a": 6.331, "c": 12.707}, "sites": [["Mg", "4a", 0, 0, 0], ["Hf", "4b", 0, 0, 0.5], ["Pt", "8d", 0.2638, 0.25, 0.125], ["Sb", "8c", 0, 0, 0.2447]], "relaxed_in": "r²SCAN", "starting_structure": "a calculated one from the Open Quantum Materials Database"}, "ground_state": {"method": "r²SCAN", "program": "dft", "energy_above_hull_meV_per_atom": 0, "magnetic_order": "none"}, "notes_on_the_results": {"notes": ["No permittivity is given. In r²SCAN the crystal has no gap, so it screens a steady field completely.", "The crystal has no gap in r²SCAN, and a separate run found one of 0.17 eV in HSE06. Band gap in HSE06, with spin–orbit coupling: 0.07 eV, against 0.17 eV without it.", "The remaining notes are on the crystal's structure and ground state.", "The ground state's bands, in r²SCAN, touch or overlap only slightly, and that functional can close a real gap."]}}